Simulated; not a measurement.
{"formula": "La3Cu2Sn2", "space_group": "Immm", "property": "surface energy and work function", "of": {"face": "(0 0 1)", "termination": "La, with Sn at 0.83 Å beneath it as cut"}, "method": {"name": "r²SCAN on a slab", "program": "dft", "known_error": "In our r²SCAN tests on four faces of Fe and Ni, work functions were 0.25 to 1.0 eV too low, and Fe's mean surface energy matched measurement; other magnets' are untested."}, "notes": ["The slab was started in the crystal's magnetic order, and no other was tried at the face.", "The surface stress is rough: in our test on one face of a metal, it went from 0.8 to 1.9 N/m with the mesh and the thickness.", "The cut breaks 19.8 La–La (4.12 Å) and 9.9 La–Sn (3.44 Å) bonds per nm², for the two new faces together.", "The slab is bare and stoichiometric. A learned potential (PET-OMat) chose its cut and starting positions, from which r²SCAN relaxed it. A reconstruction may have been missed, and no other thickness was tried.", "The values leave out spin–orbit coupling."], "caution": "The crystal's structure or ground state is in some doubt; see the notes after the results.", "structure": {"cell": {"a": 4.463, "b": 4.538, "c": 19.081}, "sites": [["La", "2a", 0, 0, 0], ["La", "4j", 0.5, 0, 0.3185], ["Cu", "4i", 0, 0, 0.4371], ["Sn", "4j", 0.5, 0, 0.1379]], "relaxed_in": "r²SCAN", "starting_structure": "a calculated one from the Alexandria database", "slab": {"atoms": 14, "thickness_A": 19.1, "surface_cell": {"a": 4.46, "b": 4.54, "gamma": 90.0}}}, "values": {"surface_energy_J_per_m2": 0.55, "work_function_eV": 2.53, "tensile_surface_stress_averaged_over_directions_N_per_m": 0.4, "outer_atoms_move_out_from_slab_middle_A": {"La": -0.15}}, "ground_state": {"method": "r²SCAN", "program": "dft", "energy_above_hull_meV_per_atom": 58, "magnetic_order": "ferromagnetic", "kind_of_order_is_decided_in_this_method": false}, "notes_on_the_results": {"notes": ["The remaining notes are on the crystal's structure and ground state.", "DFT often gives a metal weak moments that the real one lacks, so this one's may not be real."]}, "run_times": {"this_property": ["The learned potential PET-OMat, first guess at the structure, which DFT may not use (7 atoms): 12 s on 4 vCPUs (AMD EPYC).", "The learned potential PET-OMat, screening and relaxations of candidate slabs, 3 runs (at most 96 atoms): from 46 s (1 face) to 2.4 min (14 faces) on 16 vCPUs, summing to 4.0 min.", "r²SCAN relaxation in a fixed cell (14 atoms, 72 k-points, spin-polarised, cell with vacuum, 5 steps): 8.1 min on 4 vCPUs (AMD EPYC 7R43).", "r²SCAN single point (14 atoms, 156 k-points, spin-polarised, cell with vacuum): 12 min on 4 vCPUs (AMD EPYC 7R43).", "r²SCAN single point (7 atoms, 1,092 k-points, spin-polarised): 6 s on one H100 GPU.", "r²SCAN relaxation in a fixed cell, 5 runs (spin-polarised, cell with vacuum): from 3.4 min (21 atoms, 32 k-points, 6 steps) to 40 min (42 atoms, 20 k-points, 7 steps) on 16 vCPUs, summing to 78 min.", "r²SCAN single point, 10 runs (spin-polarised): from 79 s (7 atoms, 1,080 k-points) to 26 min (42 atoms, 42 k-points, cell with vacuum) on 16 vCPUs, summing to 76 min.", "Together these used 43 vCPU-hours and 6 s of an H100.", "These runs were for 6 cuts of its faces together."]}}